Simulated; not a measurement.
{"subject": "Segregation of Ag to the coincidence interface of Rh(111) with Si-terminated 3C-SiC(111)", "series": ["Guests at the coincidence interface of Rh(111) with Si-terminated 3C-SiC(111), in which the guest changes", "Ag at the interfaces of Rh (fcc), in which the other material or the faces that meet changes"], "method": "Plane-wave PAW r²SCAN, at a cutoff of 450 eV, with no spin–orbit coupling, zero-point energy or entropy. The periodic cell has 156 sites and one guest for every 0.75 nm² of the interface, 9.3 Å from its images. Its size is fixed, and its second interface, whose atoms are held, is 15.2 Å away across the Rh. The learned potential PET-MAD proposed forms at the interface from 19 starts. r²SCAN relaxed 4 of those forms, mostly the likeliest to be lowest. The perfect crystal, in a cell of 108 sites, was searched likewise. The starts had the guest both on sites and in holes, and an atom that it replaces goes to the perfect crystal. A guest beside a vacancy wasn't tried, and a large one may lie lower there. Nor was it tried on the sites of the SiC or inside that, where it may lie lower. Relaxations ran to 0.015 eV/Å, looser than the program's default, on 6 k-points with a Gaussian smearing of 0.25 eV. Each energy is a single point on 33 k-points, at a smearing of 0.15 eV, with a search for lower electronic states, extrapolated to no smearing. In those the program solves a few k-points and interpolates to the rest, which isn't its default, and the search's trials take a coarser mesh. The other cells' meshes are about as dense. The other methods are such single points on r²SCAN's lowest structures, scaled to their own volume of Rh: PBEsol (390 eV, lengths × 0.9943) and RPBE (390 eV, lengths × 1.0142). Neighbours are an element's atoms up to 1.25 times as far as its nearest. A segregation energy is a form's energy less that of the guest's lowest form in the perfect crystal, so a negative one means that the interface binds it. Whether the guest would dissolve or precipitate isn't tested.", "known_errors": "In our tests on 6 cases at interfaces, twice the area moved the lowest segregation energy by 0.04 eV on average (8% of the mean size, and at most 0.11 eV), and the change in the work of separation by 0.07 eV on average (8% of the mean size, and at most 0.18 eV). Harder searches on other potentials found a form over 0.05 eV lower, in the bulk or at the interface, in none of 20 random cases, and on the faces in 4 of 20. None of those tests had a compound wire or SiO2. ", "lab_check": "Too few measurements could be compared to pass or fail our segregation energies at interfaces. Against the only one, a loosely measured enthalpy at Al's interface with Al₂O₃, r²SCAN bound the guest too weakly, by 57% of the measured size.", "clean_interface": {"method": "r²SCAN", "surface_cells_of_wire_and_partner": [4, 3], "angle_between_their_shortest_lattice_vectors_deg": 30.0, "wire_strain_percent": 0, "partner_principal_strains_percent": [0.7, 0.7], "wire_thickness_A": 15.2, "partner_thickness_A": 10.2, "wire_atoms_in_a_full_layer": 12, "wire_atoms_added_at_the_interface": 0, "wires_outer_layers": [{"atoms": 12, "spacing_from_the_partners_first_layer_A": 2.18}], "pairs_across_the_interface": {"Rh-C": {"shortest_A": 2.6, "within_2.62_A": {"pairs_per_nm2": 4.0, "mean_A": 2.6}}, "Rh-Si": {"shortest_A": 2.37, "within_3.04_A": {"pairs_per_nm2": 24.0, "mean_A": 2.56}}}, "work_of_separation_J_m2": 4.39, "work_of_parting_one_layer_within_the_wire_J_m2": 3.78, "found_by": "learned potentials' searches over translations and the number of the wire's atoms, with the lowest forms relaxed in r²SCAN. The orientation and termination were chosen, and the interface was kept sharp."}, "in_the_perfect_crystal": [{"form": "in place of Rh", "r²SCAN": {"site_without_the_guest": {"neighbours": "12 Rh at a mean 2.69 Å", "Voronoi_volume_A3": 13.7}, "guest_to_neighbours_A": {"Rh": [2.73, 2.73, 2.73, 2.73, 2.73, 2.73, 2.73, 2.73, 2.73, 2.73, 2.73, 2.73]}, "guest_Voronoi_volume_A3": 14.4, "largest_move_of_the_host_A": 0.04, "guest_Bader_charge_e": 0.06, "guest_Hirshfeld_moment_muB": 0.0}, "PBEsol": {"guest_Hirshfeld_moment_muB": 0.0}, "RPBE": {"guest_Hirshfeld_moment_muB": 0.0}}], "at_the_interface": [{"form": "in place of Rh, 1.0 Å from the plane", "such_places_per_nm2": 4.0, "r²SCAN": {"site_without_the_guest": {"neighbours": "1 C at a mean 2.60 Å, 9 Rh at a mean 2.72 Å and 3 Si at a mean 2.76 Å", "Voronoi_volume_A3": 14.1}, "guest_to_neighbours_A": {"Rh": [2.69, 2.69, 2.69, 2.74, 2.74, 2.74, 2.8, 2.8, 2.8], "C": [2.71], "Si": [2.82, 2.82, 2.83]}, "guest_Voronoi_volume_A3": 14.6, "largest_move_of_the_host_A": 0.06, "guest_Bader_charge_e": 0.06, "guest_Hirshfeld_moment_muB": 0.0, "segregation_energy_eV": -0.37}, "PBEsol": {"guest_Hirshfeld_moment_muB": 0.0}, "RPBE": {"guest_Hirshfeld_moment_muB": 0.0}}, {"form": "in place of Rh, 1.1 Å from the plane (the roomiest site)", "such_places_per_nm2": 11.99, "r²SCAN": {"site_without_the_guest": {"neighbours": "1 Si at a mean 2.37 Å and 9 Rh at a mean 2.68 Å", "Voronoi_volume_A3": 14.1}, "guest_to_neighbours_A": {"Si": [2.46], "Rh": [2.7, 2.71, 2.71, 2.72, 2.73, 2.75, 2.75, 2.75, 2.76], "C": [3.24, 3.24, 3.75, 3.93]}, "guest_Voronoi_volume_A3": 14.8, "largest_move_of_the_host_A": 0.19, "guest_Bader_charge_e": -0.08, "guest_Hirshfeld_moment_muB": 0.0, "segregation_energy_eV": -0.21}}, {"form": "in place of Rh, 3.3 Å from the plane", "such_places_per_nm2": 11.99, "r²SCAN": {"site_without_the_guest": {"neighbours": "12 Rh at a mean 2.69 Å", "Voronoi_volume_A3": 13.8}, "guest_to_neighbours_A": {"Rh": [2.69, 2.69, 2.69, 2.7, 2.72, 2.73, 2.74, 2.75, 2.75, 2.75, 2.76, 2.88]}, "guest_Voronoi_volume_A3": 14.5, "largest_move_of_the_host_A": 0.13, "guest_Bader_charge_e": 0.07, "guest_Hirshfeld_moment_muB": 0.0, "segregation_energy_eV": -0.16}}, {"form": "in place of Rh, 3.3 Å from the plane (the tightest site)", "such_places_per_nm2": 4.0, "r²SCAN": {"site_without_the_guest": {"neighbours": "12 Rh at a mean 2.68 Å", "Voronoi_volume_A3": 13.6}, "guest_to_neighbours_A": {"Rh": [2.71, 2.71, 2.71, 2.71, 2.71, 2.72, 2.72, 2.72, 2.72, 2.74, 2.74, 2.74]}, "guest_Voronoi_volume_A3": 14.2, "largest_move_of_the_host_A": 0.05, "guest_Bader_charge_e": 0.07, "guest_Hirshfeld_moment_muB": 0.0, "segregation_energy_eV": -0.09}}], "lowest_form": {"segregation_energy_eV": {"r²SCAN": -0.37, "PBEsol": -0.35, "RPBE": -0.36}, "agreement": "The methods agree on the sign. In r²SCAN, PBEsol and RPBE the interface binds the guest. They span 0.02 eV, or 5% of the largest."}, "cohesion": {"method": "The cell is parted between its two materials by 13 Å of vacuum, with a dipole correction, and relaxed. The change in the work of separation is the guest's energy on the faces less that in its lowest form at the interface (Rice and Wang's measure), so a positive one strengthens it and a negative one embrittles it. This is ideal brittle parting, with no plasticity, and it matters only as far as the guest gathers there. r²SCAN relaxed 3 of the potential's forms on the faces. The two materials stay joined at the cell's second interface.", "lab_check": "This sort missed its lab check, of the sign of a guest's effect on adhesion. With the guest in the lowest form that counted on either face, r²SCAN (in some cases r²SCAN+rVV10) had the right sign in 12 of 13 cases where it lowers a measured adhesion, and in 6 of 11 where it raises one (3 of 11 before we found values on oxides' faces unsound, and stopped counting them). With the guest kept on the wire's face those were 9 of 13 and 9 of 11. Most of the measurements are loose, and a bare face can be far more reactive than a real one.", "doubts": ["Some of these results are doubtful; see the notes after them."], "with_the_guest_on_the_face_of_the_wire": {"form": "in place of Rh, 0.4 Å beyond the outermost plane of the face of Rh", "r²SCAN": {"site_without_the_guest": {"neighbours": "9 Rh at a mean 2.68 Å"}, "guest_off_that_site_A": 0.4, "guest_to_neighbours_A": {"Rh": [2.76, 2.76, 2.76, 2.76, 2.76, 2.76, 2.96, 2.96, 2.96]}, "largest_move_of_the_host_A": 0.06, "guest_Bader_charge_e": 0.04, "guest_Hirshfeld_moment_muB": 0.02, "change_in_work_function_eV": -0.05, "segregation_energy_eV": -1.09}, "PBEsol": {"guest_Hirshfeld_moment_muB": 0.0}, "RPBE": {"guest_Hirshfeld_moment_muB": 0.0}, "change_in_work_of_separation_eV_per_guest": {"r²SCAN": -0.72, "PBEsol": -0.73, "RPBE": -0.7}, "at_this_coverage": {"r²SCAN": {"J_m2": -0.15, "percent_of_the_clean_work": -3.5}}, "agreement": "The methods agree on the sign. In r²SCAN, PBEsol and RPBE it lowers the work of separation of the interface. They span 0.03 eV, or 4% of the largest."}, "with_the_guest_on_the_face_of_the_other_material": {"form": "added, 2.0 Å beyond the outermost plane of the face of SiC", "r²SCAN": {"guest_to_neighbours_A": {"Si": [2.61, 2.62, 2.63], "C": [3.19, 3.19, 3.19]}, "largest_move_of_the_host_A": 0.06, "guest_Bader_charge_e": -0.16, "guest_Hirshfeld_moment_muB": 0.34, "change_in_work_function_eV": -0.51}, "PBEsol": {"guest_Hirshfeld_moment_muB": 0.39}, "RPBE": {"guest_Hirshfeld_moment_muB": 0.34}, "at_this_coverage": {"r²SCAN": {"J_m2": -0.12, "percent_of_the_clean_work": -2.8}}}, "notes_on_the_results": {"doubts": ["In r²SCAN, PBEsol and RPBE, on the faces, the cell without the guest is magnetic, and the guest can change its moments.", "The clean Rh parts more easily within itself, so this isn't where the joint would break, and its own atoms may also gain by staying on the other face."]}}, "structure": {"about": "The lowest form at the interface, relaxed in r²SCAN, in Å, from the guest outwards. The interface is normal to z.", "cell": [[8.062, 4.654, 0.0], [-8.062, 4.654, 0.0], [0.0, 0.0, 25.422]], "atoms": "Ag 0.00 0.00 0.00; Rh -1.34 2.33 -0.10; Rh -1.35 -2.32 -0.10; Rh 2.68 -0.01 -0.10; C 0.00 -0.01 2.71; Rh 1.37 -2.37 -0.12; Rh -2.74 0.00 -0.12; Rh 1.37 2.38 -0.12; Rh -1.34 0.79 -2.32; Rh 1.36 0.77 -2.32; Rh -0.01 -1.56 -2.32; Si -0.92 1.59 2.13; Si 1.85 -0.01 2.13; Si -0.92 -1.61 2.13; Rh -0.01 3.09 -2.31; Rh 2.68 -1.54 -2.31; Rh -2.68 -1.55 -2.31; Si 1.77 3.05 2.11; Si -3.53 -0.01 2.11; Si 1.76 -3.06 2.11; C 0.00 3.10 2.82; C -2.69 1.55 2.82; C 2.69 1.55 2.82; C -2.69 -1.56 2.82; C 2.69 -1.56 2.82; C 0.00 -3.11 2.82; Si 0.00 -0.01 4.64; Rh 4.04 -2.31 -0.11; Rh 4.04 2.31 -0.11; Rh -4.04 0.76 -2.29; Rh 4.05 0.78 -2.28; Rh 0.01 1.55 -4.49; Rh -1.35 -0.77 -4.49; Rh 1.34 -0.78 -4.49; Si 4.45 1.59 2.12; Si 4.45 -1.61 2.12; Rh -5.37 0.00 0.03; Rh 5.37 0.00 0.05; Rh -2.69 1.55 -4.47; Rh 2.69 1.55 -4.47; Rh 0.00 -3.11 -4.47; C 0.89 1.54 5.29; C -1.78 -0.01 5.29; C 0.89 -1.55 5.29; Si 0.00 3.10 4.68; Si -2.69 1.54 4.68; Si 2.69 1.55 4.68; Si -2.69 -1.56 4.68; Si 2.69 -1.56 4.68; Si 0.00 -3.11 4.68; C -5.37 -0.01 2.66; C 5.38 -0.01 2.66; Rh 5.36 -1.54 -2.28; Rh -5.38 -1.54 -2.29; Rh -1.35 3.87 -4.48; Rh 4.03 -0.77 -4.48; Rh -2.67 -3.11 -4.48; Rh -4.03 -0.78 -4.48; C -1.80 3.11 5.28; C 3.60 -0.01 5.28; C -1.80 -3.12 5.28; Rh 0.00 0.00 -6.67; Si -5.37 -0.01 4.63; Si 5.38 -0.01 4.63; C -4.48 1.53 5.28; C -4.48 -1.55 5.28; Rh -6.70 0.77 -2.29; Rh 6.71 0.76 -2.28; Rh -5.37 1.55 -4.48; Rh 1.34 2.32 -6.67; Rh -2.69 0.00 -6.67; Rh -1.35 2.33 -6.67; Rh 1.34 -2.33 -6.67; Rh 2.69 0.00 -6.67; Rh -1.34 -2.33 -6.67; Si 0.89 1.54 7.17; Si -1.78 -0.01 7.17; Si 0.89 -1.55 7.17; Si 7.22 -0.01 2.12; C -0.90 1.56 7.79; C 1.81 -0.01 7.79; C -0.90 -1.57 7.79; Si -1.79 3.10 7.17; Si 3.59 -0.01 7.17; Si -1.79 -3.12 7.17; Rh 8.04 0.00 -0.11; Rh -6.72 -0.77 -4.48; Rh -4.03 2.32 -6.67; Rh 4.03 2.32 -6.67; C 1.79 3.08 7.79; C -3.57 -0.01 7.79; Rh -5.37 0.00 -6.67; Rh 5.37 0.00 -6.67; C 1.79 -3.10 7.79; Si -4.48 1.54 7.17; Si -4.48 -1.55 7.17; C -7.15 -0.01 5.28; Rh -1.34 0.77 -8.87; Rh 1.35 0.77 -8.87; Rh 0.00 -1.56 -8.87; C 4.47 1.56 7.78; C 4.47 -1.57 7.78; Rh 0.00 3.10 -8.84; Rh -2.69 -1.56 -8.84; Rh 2.69 -1.56 -8.84; Rh -4.03 0.77 -8.87; Rh 2.69 3.10 -8.87; Rh -2.69 3.10 -8.87; Rh 4.03 0.77 -8.87; Si -0.89 1.54 9.69; Si 1.79 -0.01 9.69; Si -0.89 -1.55 9.69; Si -7.16 -0.01 7.17; C 0.00 -0.01 10.18; Si 1.79 3.10 9.69; Si -3.59 -0.01 9.69; Si 1.80 -3.11 9.69; Rh -8.06 0.00 -6.67; C 7.18 -0.01 7.78; C -2.69 1.54 10.31; C 2.69 1.54 10.31; C 0.00 -3.11 10.31; C 0.00 3.10 10.33; Si 4.48 1.54 9.69; C -2.69 -1.56 10.33; C 2.69 -1.56 10.33; Si 4.48 -1.55 9.69; Rh 0.00 1.56 -11.04; Rh -1.35 -0.79 -11.04; Rh 1.36 -0.78 -11.04; Rh -6.72 0.77 -8.87; Rh 6.72 0.77 -8.87; C -5.37 -0.01 10.18; C 5.38 -0.01 10.18; Rh -2.69 1.55 -11.10; Rh 2.69 1.55 -11.10; Rh 0.00 -3.11 -11.10; Rh 1.33 3.86 -11.04; Rh -4.02 -0.78 -11.04; Rh -1.33 3.87 -11.04; Rh 2.68 -3.10 -11.04; Rh 4.02 -0.79 -11.04; Rh -2.69 -3.10 -11.04; Si 7.16 -0.01 9.69; Rh 0.00 -0.01 12.24; Rh -1.35 2.31 12.17; Rh 2.68 0.00 12.17; Rh -1.33 -2.33 12.17; Rh 1.36 2.32 12.17; Rh -2.70 0.00 12.17; Rh 1.34 -2.35 12.17; Rh -4.01 2.32 12.17; Rh 4.03 2.31 12.17; Rh -5.37 -0.01 12.24; Rh 5.38 -0.01 12.24; Rh 8.05 0.00 12.17"}, "run_times": ["relaxations with the learned potential PET-MAD, which propose the guest's sites, 3 runs (108 to 156 atoms): 258 to 292 s each on 16 vCPUs (AMD EPYC, Intel Xeon).", "r²SCAN relaxation, 10 runs (108 to 156 atoms): 100 to 658 s each on 8 vCPUs (AMD EPYC, Intel Xeon).", "r²SCAN single point, with a search for lower electronic states, in the DFT code, 3 runs (108 to 156 atoms): 33 to 193 s each on one H200.", "PBEsol stresses of the perfect crystal, for its lattice, in the DFT code (1 atoms): 6 s on 16 vCPUs (AMD EPYC).", "PBEsol single point, with a search for lower electronic states, in the DFT code, 2 runs (108 to 156 atoms): 161 to 378 s each on 16 vCPUs (AMD EPYC, Intel Xeon).", "PBEsol single point, with a search for lower electronic states, in the DFT code, 3 runs (108 to 156 atoms): 22 to 37 s each on one H200.", "RPBE stresses of the perfect crystal, for its lattice, in the DFT code (1 atoms): 5 s on 16 vCPUs (AMD EPYC).", "RPBE single point, with a search for lower electronic states, in the DFT code, 2 runs (108 to 156 atoms): 194 to 423 s each on 16 vCPUs (Intel Xeon).", "RPBE single point, with a search for lower electronic states, in the DFT code, 3 runs (108 to 156 atoms): 19 to 42 s each on one H200.", "r²SCAN single point, with a search for lower electronic states, in the DFT code, 5 runs (156 atoms): 650 to 1,318 s each on 16 vCPUs (AMD EPYC, Intel Xeon).", "r²SCAN relaxation (156 atoms): 37 s on one H200.", "r²SCAN relaxation, 4 runs (156 to 157 atoms): 882 to 3,236 s each on 16 vCPUs (AMD EPYC, Intel Xeon).", "r²SCAN single point, with a search for lower electronic states, in the DFT code, 2 runs (156 to 157 atoms): 62 to 71 s each on one H100.", "PBEsol single point, with a search for lower electronic states, in the DFT code, 2 runs (156 to 157 atoms): 36 to 39 s each on one H100.", "RPBE single point, with a search for lower electronic states, in the DFT code, 2 runs (156 to 157 atoms): 34 to 42 s each on one H100."]}